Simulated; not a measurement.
{"formula": "Sr3Rh3Zn", "space_group": "Cmcm", "property": "optical response and colour of a metal", "method": {"name": "r²SCAN", "program": "dft", "known_error": "In our tests on 21 metals, its reflectance near 633 nm missed the measured one by 4 percentage points in the median, but by 19 to 28 in copper, TiN and AuAl₂, and in an earlier test by 38 in VN."}, "notes": ["The spectrum is that of independent particles, without local fields or spin–orbit coupling. The free electrons' damping isn't calculated, but taken as 0.1 eV. The transitions between bands are smeared by 0.1 eV, and their lifetimes, which would smooth peaks and dips, are left out.", "A reflectance is a flat surface's at normal incidence, and the colour is that of its mirror reflection in daylight. They and ε are means over polarisations. The film is free-standing and has that mean ε, and the sunlight is AM1.5G. The sphere is far smaller than the wavelength, and a value for a range is a mean over photon energy. The dip is the lowest clear local minimum from 390 to 750 nm, and its place is only rough.", "The lowest plasmon is taken as the first energy at which ε₁ rises through zero with an ε₂ under 2, or under 5 if that zero is sharp. The strongest peak of energy loss can lie far higher."], "structure": {"cell": {"a": 4.339, "b": 11.024, "c": 13.82}, "sites": [["Sr", "4c", 0, 0.0042, 0.25], ["Sr", "8f", 0, 0.2791, 0.6062], ["Rh", "4c", 0, 0.3152, 0.25], ["Rh", "8f", 0, 0.4343, 0.0862], ["Zn", "4a", 0, 0, 0]], "relaxed_in": "r²SCAN", "starting_structure": "a calculated one from the Alexandria database"}, "values": {"unscreened_plasma_energy_of_free_electrons_eV": 2.48, "least_unscreened_plasma_energy_over_polarisations_eV": 1.75, "polarisation_of_plasmon_and_onset": "along a", "lowest_plasmon_eV": 6.61, "interband_onset_eV": null, "reflectance_percent": {"450 nm": 46, "550 nm": 52, "633 nm": 54, "650 nm": 54}, "permittivity_at_633_nm": {"ε1": -1.2, "ε2": 18}, "dip_in_reflectance": {"wavelength_nm": 410, "reflectance_percent": 45}, "interband_ε2": {"0.5 eV": 37, "0.75 eV": 36, "1 eV": 24, "1.25 eV": 23, "1.5 eV": 22, "2 eV": 18, "3 eV": 10, "5 eV": 3.9}, "plasmonic_quality_−ε1/ε2_at_633_nm": 0.06, "colour_CIELAB": {"L*": 77, "a*": 0, "b*": 6, "C*": 6}, "sunlight_absorbed_by_an_opaque_piece_percent": 48, "daylight_through_a_10_nm_film_percent": 29, "width_of_hyperbolic_range_eV": 0.0, "absorption_of_a_small_sphere_in_water_um2_per_um3": {"400 to 700 nm": 19, "700 to 1350 nm": 5.5}, "mean_interband_ε2_from_800_to_2500_nm": 28}, "ground_state": {"method": "r²SCAN", "program": "dft", "energy_above_hull_meV_per_atom": 0, "magnetic_order": "none"}, "notes_on_the_results": {"notes": ["The free electrons' plasma energy is 2.48 eV (2.9 along a, 2.6 along b and 1.8 along c). The plasmon is given for light polarised along a, where the crystal conducts best. That polarisation's ε₁ first rises through zero at 0.98 eV, but with an ε₂ of 23 that is too damped to count as a plasmon. The lowest zero that is sharp, or has little loss, is the plasmon at 6.61 eV. By axis, the lowest plasmons are: 6.61 eV (a zero at 0.98 eV is too damped) along a, 7.75 eV (a zero at 0.52 eV is too damped) along b and none under 8 eV (a zero at 0.18 eV is too damped) along c.", "For light polarised along a, the ε₂ of the transitions between bands is already over 1 at 0.3 eV, the lowest energy that is looked at, so no onset is given. A clear window, in which it stays under 1 just above the plasmon, is looked for only where the plasmon lies under 5 eV.", "At 633 nm, by axis, ε is −4.3 + 21i along a, 6.2 + 17i along b and −5.4 + 17i along c. Depending on the polarisation, it reflects 59% along a, 46% along b and 58% along c, a contrast of 12 points by the unrounded values.", "The absorption of a small sphere of it in water has no strong, clear peak between 0.5 and 5 eV, but rises to 123 μm² per μm³ by 5 eV. The sphere's plasmon needs ε₁ near −3.5 and a small ε₂.", "From 1.29 eV to 3.78 eV, ε₁ is negative for one polarisation and positive for another, and that is the widest of several such stretches. But to count as hyperbolic it has to be larger in size than ε₂ in both, and no such range is 0.05 eV wide. Within that stretch it comes nearest at 1.96 eV, where ε is −4.3 + 21i along a, 6.2 + 17i along b and −5.4 + 17i along c."]}, "run_times": {"this_property": ["r²SCAN single point with independent-particle optics (14 atoms, 192 k-points, 247 bands, k·p interpolation between the k-points): 6.9 min on 4 vCPUs (AMD EPYC)."]}}